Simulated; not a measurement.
{"formula": "Cs3KPo2O6", "space_group": "P-3m1", "property": "relaxed structure and formation energy", "method": {"name": "r²SCAN+rVV10", "program": "our DFT code", "known_error": "On compounds with a large volume per atom in our tests, it missed measured formation enthalpies by 0.06 eV per atom and volumes by 1.7% on average."}, "notes": ["A learned potential took the relaxation's first steps, and DFT finished it. No distortion of lower symmetry was looked for, except any that an order of spins or orbitals brings, so the crystal may be unstable against one.", "The values with spin–orbit coupling rest on a further run, with no atom moved. All the others leave it out. In our tests on six compounds, our DFT code and VASP differed by 0.01 eV per atom on average in the coupling's effect on the formation energy.", "The hull is built from a list of measured and predicted phases of these elements, in the same method. Most of those were relaxed by a learned potential and then loosely by DFT, which in a few left the potential's cell as it was.", "Without spin–orbit coupling, which lowers free atoms of Tl, Pb, Bi and Po, the cohesive energy is too high.", "The density takes Po's mass number as 209.", "A label such as Cs1 counts that element's sites, in the structure's order.", "Our list of phases has no other structure of this formula, so none was compared.", "Nearly all the compounds of Po from which the hull is built are copies of like elements' compounds, so a missing competing phase is likelier than usual.", "Polonium has no stable isotope, so this crystal is radioactive."], "caution": "Some of these results are doubtful; see the notes after them.", "structure": {"cell": {"a": 6.632, "c": 7.8}, "sites": [["Cs", "1a", 0, 0, 0], ["Cs", "2d", "1/3", "2/3", 0.3683], ["K", "1b", 0, 0, 0.5], ["Po", "2d", "1/3", "2/3", 0.8376], ["O", "6i", 0.183, 0.817, 0.7178]], "relaxed_in": "r²SCAN+rVV10", "before_relaxation": {"source": "a guess, made by putting other elements into another crystal's structure, with its cell estimated from like compounds, by learned potentials and a fit to DFT's volumes", "space_group": "P-3m1", "cell": {"a": 6.634, "c": 7.971}, "sites": [["Cs", "1a", 0, 0, 0], ["Cs", "2d", "1/3", "2/3", 0.365], ["K", "1b", 0, 0, 0.5], ["Po", "2d", "1/3", "2/3", 0.8301], ["O", "6i", 0.1825, 0.8175, 0.7119]]}}, "values": {"formation_energy_eV_per_atom": -1.468, "energy_above_hull_meV_per_atom": 22, "cohesive_energy_eV_per_atom": 3.57, "band_gap_eV": 3.44, "gap_is_direct": false, "least_direct_gap_eV": 3.55, "density_g_per_cm3": 5.32, "volume_Å3_per_atom": 24.76, "magnetic_order": "none", "formation_energy_with_spin_orbit_eV_per_atom": -1.388, "band_gap_with_spin_orbit_eV": 3.41, "least_direct_gap_with_spin_orbit_eV": 3.41, "dimensions_of_bonding": 3, "is_polar": false, "nearest_neighbours_Å": {"Po–O": 1.96, "K–O": 2.7, "Cs–O": 3.04}, "neighbours": {"Cs1": "6 O at 3.04 Å", "Cs2": "9 O (3 at 3.23 and 6 at 3.39 Å)", "K": "6 O at 2.70 Å [KO₆ octahedron, angles 85 to 95°]", "Po": "3 O at 1.96 Å [PoO₃, with angles of 99°]", "O": "1 Po at 1.96 Å, 1 K at 2.70 Å and 4 Cs (1 at 3.04, 1 at 3.23 and 2 at 3.39 Å)"}, "shortest_distances_of_other_pairs_Å": {"Cs–Po": 3.66, "Cs–K": 3.9}, "lowest_mixture_of_other_formulas": [{"formula": "Cs2PoO3", "space_group": "P-3", "share_of_atoms": 0.75, "formation_energy_eV_per_atom": -1.473, "structure_is_by_analogy": true}, {"formula": "K2PoO3", "space_group": "P2_1/c", "share_of_atoms": 0.25, "formation_energy_eV_per_atom": -1.539, "structure_is_by_analogy": true}], "energy_above_that_mixture_meV_per_atom": 22}, "repeats": [{"of": "relaxation and ground state", "report": ["VASP relaxed Cs₃KPo₂O₆ again in r²SCAN+rVV10, from our DFT code's structure but with its own starting spins, with VASP's own PAW files and energies of the elements. Our DFT code's values are in brackets.", "It has space group P-3m1, with a = 6.636 Å (6.632 Å), c = 7.809 Å (7.800 Å), and no atom shifted by more than 0.003 Å within the cell.", "Formation energy: −1.465 eV per atom (−1.468).", "Volume: 24.82 Å³ per atom (24.76).", "Gap: 3.44 eV (3.44)."], "run_times": {"this_calculation": ["The learned potential PET-OMat, finite-difference Hessian to precondition DFT's relaxation (12 atoms): 13 s on 4 vCPUs (AMD EPYC)."]}}], "notes_on_the_results": {"notes": ["The formation energy is relative to bcc Cs, bcc K, simple cubic Po and O₂ molecules.", "The relaxed crystal is itself among the listed phases, one built by analogy with a form of Cs₃KTe₂O₆.", "No moments survive from a start with parallel spins.", "The band gap is indirect, from A to K. The least direct gap lies at K.", "Spin–orbit coupling narrows the gap in r²SCAN+rVV10 little, if at all. In our tests on such compounds of Pb, Bi or Po, that gap was typically 20 to 30% narrower than HSE06's, which may itself be too wide."]}, "run_times": {"relaxation_and_ground_state": ["The learned potential PET-MAD, first guess at the structure, which DFT may not use (12 atoms): 13 s on 4 vCPUs (Intel Xeon).", "Our DFT code, r²SCAN+rVV10 single point, 3 runs (12 atoms): from 21 s (18 k-points) to 49 s (36 k-points, spin-polarised) on 4 vCPUs (Intel Xeon), summing to 1.7 min.", "Our DFT code, r²SCAN+rVV10 relaxation (12 atoms, 36 k-points, 8 steps): 1.9 min on 4 vCPUs (Intel Xeon).", "Our DFT code, r²SCAN+rVV10 single point with band energies (12 atoms, 36 k-points, bands at 55 k-points): 8 s on 16 vCPUs (Intel Xeon).", "Our DFT code, r²SCAN+rVV10 single point with band energies (12 atoms, 36 k-points, bands at 36 k-points): 25 s on 4 vCPUs (Intel Xeon).", "Our DFT code, r²SCAN+rVV10+SOC single point with band energies (12 atoms, 18 k-points, bands at 10 k-points): 15 s on 16 vCPUs (AMD EPYC).", "Together these used 23 vCPU-minutes."]}}